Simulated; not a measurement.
{"formula": "C6H8FeKN3O10", "space_group": "P2/c", "property": "refractive index and optical absorption", "method": {"name": "r²SCAN+U+rVV10 by independent particles, moved to HSE06's gap, without excitons, local fields, phonons or spin–orbit coupling", "program": "dft", "known_error": "We have no test on magnets, and in our tests on 54 other crystals with direct gaps over 1.2 eV, it missed the refractive index measured below the gap by 3% on average."}, "notes": ["In a magnet one shift for all transitions is crude, and those within an ion's own shell, which colour many such crystals, are missing. Local fields would lower the index and the absorption most for light polarised perpendicular to its layers. In our tests on four layered semiconductors, that index less the one within the layers was 0.2 to 0.6 too high, so a large birefringence may be half the real one, and a small one many times too small or of the wrong sign.", "The onsets share the error of HSE06's gap. In our tests on 44 magnetic insulators of 3d metals, HSE06 missed the measured gap, mostly an edge of absorption, by 0.7 eV on average, and was usually too wide.", "The remaining notes are on the crystal's structure and ground state.", "In our tests on oxides, the gap in r²SCAN with a U missed measured ones by 0.5 eV on average, and was about as often too wide as too narrow.", "r²SCAN+U+rVV10 can choose the wrong magnetic order, or give one to a crystal that really has none."], "structure": {"cell": {"a": 6.964, "b": 8.782, "c": 10.101, "beta": 106.57}, "sites": [["K", "2e", 0, 0.06, 0.25], ["Fe", "2f", 0.5, 0.929, 0.25], ["C", "2f", 0.5, 0.2176, 0.25], ["C", "2f", 0.5, 0.3892, 0.25], ["C", "4g", 0.2844, 0.2952, 0.8973], ["C", "4g", 0.3972, 0.39, 0.8189], ["O", "4g", 0.1123, 0.288, 0.4363], ["O", "4g", 0.1982, 0.3631, 0.971], ["O", "4g", 0.2459, 0.0461, 0.5782], ["O", "4g", 0.2941, 0.1526, 0.8776], ["O", "4g", 0.4007, 0.149, 0.3178], ["N", "2f", 0.5, 0.6905, 0.25], ["N", "4g", 0.3911, 0.4598, 0.3212], ["H", "4g", 0.007, 0.3359, 0.468], ["H", "4g", 0.1963, 0.3646, 0.4107], ["H", "4g", 0.2053, 0.1426, 0.525], ["H", "4g", 0.2686, 0.03, 0.013]], "relaxed_in": "r²SCAN+U+rVV10 (U = 2.5 eV on Fe)", "starting_structure": "a measured one from the Crystallography Open Database"}, "values": {"refractive_index_at_long_wavelengths": 1.78, "electronic_permittivity": 3.23, "refractive_index_at_589_nm": 1.2, "refractive_index_at_589_nm_by_polarisation": {"along b": 0.43, "at 50° from c": 1.46, "at 34° from a": 1.71}, "birefringence_at_long_wavelengths": 0.6, "birefringence_at_589_nm": 1.279, "abbe_number": null, "onset_of_direct_absorption_at_1_per_μm_eV": 1.57, "onset_above_band_gap_eV": 0.02, "onset_of_direct_absorption_at_10_per_μm_eV": 1.65, "direct_absorption_at_589_nm_per_μm": 6.8, "efficiency_of_an_ideal_solar_cell_0.5_μm_thick_by_direct_absorption_percent": 19.5}, "ground_state": {"method": "r²SCAN+U+rVV10", "program": "dft", "energy_above_hull_meV_per_atom": 115, "magnetic_order": "antiferromagnetic"}, "notes_on_the_results": {"notes": ["Every transition is moved up by 0.49 eV, which makes the least direct gap 1.56 eV, as in HSE06. That is also its band gap.", "The transition across r²SCAN+U+rVV10's least direct gap is forbidden or nearly so: its Kane energy 2|p|²/m is under 0.01 eV. No transition at that point up to 3.0 eV higher has a mean Kane energy of 1 eV. But absorption is strong just above that gap, so the transition across the least direct gap doesn't describe the edge.", "Some polarisation reaches 1 per μm at 1.56 eV, but from 2.23 to 3.65 eV none does, and only at 4.04 eV do they all. The first polarisation lies along b and the last at 35° from a, 90° apart. In between, the strongest absorption falls back to 0.00 per μm, at 2.36 eV.", "Up to 9 eV, the mean ε₂, smoothed by 0.1 eV, has 5 peaks, of which the lowest in energy and the most prominent are 2.6 at 1.7 eV, 1.3 at 4.5 eV, 4.3 at 6.1 eV and 2.1 at 8.9 eV.", "Light of 589 nm lies above the direct gap, so the index there is the real part of a complex one, which we haven't tested and which can change fast with the wavelength. The mean index doesn't rise from 656 nm to 486, where it is 1.67 and 1.58, so it has no Abbe number.", "The mean indices, the absorption, its onsets and the efficiency are from n and k averaged over the three principal polarisations, whose permittivities are the eigenvalues of the complex tensor. The electronic permittivity is the mean of those eigenvalues in the static limit, and so needn't be the mean index squared. At 589 nm the three polarisations have indices of 0.43, 1.46 and 1.71, and coefficients 4πk/λ of 20, 0.20 and 0.08 per μm. The onsets that are given for single polarisations are for linear ones, which needn't be these. Where the polarisations differ much, a real film or powder can be far from their mean, depending on its grains' size and orientation. Strong transitions at lower photon energies push at least one polarisation's ε₁ near or below zero there. Local fields and those transitions' lifetimes would move and weaken that resonance, so the values at this wavelength are only rough.", "Sunlight (AM1.5G) offers 27.0 mA/cm² above the band gap of 1.56 eV, of which a film 500 nm thick on a mirror, with no reflection at its front, absorbs 17.0. With only the radiative loss of a perfect absorber with that gap, a film's efficiency would be 19.5%."]}, "run_times": {"this_property": ["HSE06 single point with band energies, 2 runs (116 atoms, 5 k-points, bands at 1 k-point, spin-polarised): 1.9 to 2.0 min each on 32 vCPUs (AMD EPYC).", "PBEsol+U single point, 2 runs (116 atoms, 3 k-points, spin-polarised): 13 s each on 16 vCPUs (AMD EPYC).", "PBEsol+U search for the lowest filling of the orbitals (116 atoms, 3 k-points, spin-polarised, light settings): 1.7 min on 16 vCPUs (AMD EPYC).", "r²SCAN+U+rVV10 single point with independent-particle optics (116 atoms, 36 k-points, 567 bands, k·p interpolation between the k-points, spin-polarised): 6.2 min on 16 vCPUs (AMD EPYC).", "r²SCAN+U+rVV10 single point with independent-particle optics (116 atoms, 36 k-points, 1 k-point for the optics, 158 empty bands, spin-polarised): 8.5 min on 16 vCPUs (AMD EPYC).", "Together these used 6.6 vCPU-hours."]}}